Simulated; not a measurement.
{"formula": "Pd2In2Sn", "space_group": "Pmmn", "property": "Bader charges", "method": {"name": "r²SCAN, with Bader's analysis of the density", "program": "our DFT code", "known_error": "In our tests on over 100 crystals, our DFT code's and VASP's mean charges of an element differed by 0.01 e in the median, and by about 0.3 e at most, in perchlorates, where our DFT code's match a calculation with all the electrons."}, "notes": ["Sites are numbered by element in the order of the structure's list, and are given only where an element's atoms differ by 0.05 e or more.", "A Bader charge is not an oxidation state: in a salt it's usually smaller, and in an alloy it also counts how the atoms share the space.", "Our own script averages the atoms' charges, and gives any maximum of the density on a bond between two like atoms of a non-metal or metalloid to those atoms.", "Electrons between the atoms, as in an electride, count as an atom's unless the density has a maximum there.", "The values leave out spin–orbit coupling."], "structure": {"origin_choice": 2, "cell": {"a": 4.568, "b": 4.59, "c": 9.704}, "sites": [["Pd", "2a", 0.25, 0.25, 0.0018], ["Pd", "2a", 0.25, 0.25, 0.6664], ["In", "2b", 0.25, 0.75, 0.502], ["In", "2b", 0.25, 0.75, 0.8243], ["Sn", "2b", 0.25, 0.75, 0.1729]], "relaxed_in": "r²SCAN", "starting_structure": "a calculated one from the Alexandria database"}, "values": {"mean_charges_e": {"Pd": -0.72, "In": 0.52, "Sn": 0.41}, "charges_of_unlike_sites_e": {"Pd1": -0.6, "Pd2": -0.84, "In1": 0.47, "In2": 0.56}, "mean_basin_volumes_Å3": {"Pd": 20.0, "In": 20.4, "Sn": 21.0}}, "ground_state": {"method": "r²SCAN", "program": "our DFT code", "energy_above_hull_meV_per_atom": 50, "magnetic_order": "none"}, "run_times": {"this_property": ["Our DFT code, r²SCAN single point with Bader charges (10 atoms, 448 k-points): 20 s on 4 vCPUs (AMD EPYC)."]}}